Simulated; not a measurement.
{"formula": "La3Te2S", "space_group": "C2/m", "property": "optical response and colour of a metal", "method": {"name": "r²SCAN+rVV10", "program": "dft", "known_error": "In our tests on 21 metals, its reflectance near 633 nm missed the measured one by 4 percentage points in the median, but by 19 to 28 in copper, TiN and AuAl₂, and in an earlier test by 38 in VN."}, "notes": ["The spectrum is that of independent particles, without local fields or spin–orbit coupling. The free electrons' damping isn't calculated, but taken as 0.1 eV. The transitions between bands are smeared by 0.1 eV, and their lifetimes, which would smooth peaks and dips, are left out.", "A reflectance is a flat surface's at normal incidence, and the colour is that of its mirror reflection in daylight. They and ε are means over polarisations. The film is free-standing and has that mean ε, and the sunlight is AM1.5G. The sphere is far smaller than the wavelength, and a value for a range is a mean over photon energy. The dip is the lowest clear local minimum from 390 to 750 nm, and its place is only rough.", "r²SCAN+rVV10 misplaces the f levels of La, so the transitions from or to them are unreliable.", "The lowest plasmon is taken as the first energy at which ε₁ rises through zero with an ε₂ under 2, or under 5 if that zero is sharp. The strongest peak of energy loss can lie far higher. Over 8 eV ε₁ often grazes zero, so the plasmon can be many eV wide, and another zero could have counted. Its energy hasn't been tested against measurement."], "structure": {"cell": {"a": 7.638, "b": 13.223, "c": 7.753, "beta": 109.18}, "sites": [["La", "4i", 0.2178, 0, 0.7161], ["La", "8j", 0.2485, 0.1766, 0.2783], ["Te", "2a", 0, 0, 0], ["Te", "2d", 0, 0.5, 0.5], ["Te", "4g", 0, 0.3408, 0], ["S", "4h", 0, 0.1682, 0.5]], "relaxed_in": "r²SCAN+rVV10", "starting_structure": "a calculated one from the Alexandria database"}, "values": {"unscreened_plasma_energy_of_free_electrons_eV": 2.71, "least_unscreened_plasma_energy_over_polarisations_eV": 1.58, "polarisation_of_plasmon_and_onset": "in the direction in which the crystal conducts best", "lowest_plasmon_eV": 10.94, "interband_onset_eV": null, "reflectance_percent": {"450 nm": 20, "550 nm": 16, "633 nm": 22, "650 nm": 27}, "permittivity_at_633_nm": {"ε1": 0.18, "ε2": 2.9}, "dip_in_reflectance": {"wavelength_nm": 570, "reflectance_percent": 16}, "interband_ε2": {"0.5 eV": 53, "0.75 eV": 40, "1 eV": 23, "1.25 eV": 8.8, "1.5 eV": 4.9, "2 eV": 2.8, "3 eV": 3.7, "5 eV": 7.7}, "colour_CIELAB": {"L*": 49, "a*": 7, "b*": -4, "C*": 8}, "sunlight_absorbed_by_an_opaque_piece_percent": 52, "daylight_through_a_10_nm_film_percent": 72, "width_of_hyperbolic_range_eV": 0.04, "absorption_of_a_small_sphere_in_water_um2_per_um3": {"400 to 700 nm": 20, "700 to 1350 nm": 19}, "mean_interband_ε2_from_800_to_2500_nm": 24}, "ground_state": {"method": "r²SCAN+rVV10", "program": "dft", "energy_above_hull_meV_per_atom": 24, "magnetic_order": "none"}, "notes_on_the_results": {"notes": ["The free electrons' plasma energy is 2.71 eV (3.2 along b, 3.1 along a and 1.6 perpendicular to the ab plane). The plasmon is given for light polarised in the direction in which the crystal conducts best. That polarisation's ε₁ first rises through zero at 1.93 eV, but with an ε₂ of 2.6 that is too damped to count as a plasmon. With such a loss a zero counts only if its width is under a fifth of its energy, and this one's width is 0.51 eV. The lowest zero that is sharp, or has little loss, is the plasmon at 10.94 eV.", "Up to 8 eV, the mean ε₂ of the transitions between bands has a local peak of 8.2 at 5.4 eV. For light polarised in the direction in which the crystal conducts best, the ε₂ of the transitions between bands is already over 1 at 0.3 eV, the lowest energy that is looked at, so no onset is given. A clear window, in which it stays under 1 just above the plasmon, is looked for only where the plasmon lies under 5 eV.", "At 633 nm, depending on the polarisation, the reflectance runs from 20 to 25%, a contrast of 4 points by the unrounded values.", "Between 0.5 and 5 eV, a small sphere of it in water absorbs with its most prominent peak at 1.72 eV, where its cross-section for each volume is 53 μm² per μm³ and ε is −2.7 + 2.9i for the polarisation that absorbs most. The sphere's plasmon needs ε₁ near −3.5 and a small ε₂.", "From 6.47 eV to 7.14 eV, ε₁ is negative for one polarisation and positive for another, and that is the widest of several such stretches. But to count as hyperbolic it has to be larger in size than ε₂ in both, and no such range is 0.05 eV wide. Within that stretch it comes nearest at 6.92 eV, where ε is −0.82 + 7.0i perpendicular to the ab plane and 0.44 + 6.4i along a."]}, "run_times": {"this_property": ["r²SCAN+rVV10 single point with independent-particle optics (12 atoms, 192 k-points, 96-point k-mesh for the optics, 245 bands, k·p interpolation between the k-points): 67 s on 16 vCPUs (AMD EPYC)."]}}